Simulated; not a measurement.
{"formula": "Tl2TcBr5Cl", "space_group": "I4mm", "property": "magnetocrystalline anisotropy and orbital moments", "method": {"name": "r²SCAN with spin–orbit coupling, in the projected form, by second variation", "program": "dft", "known_error": "On insulators with first-row d³ or high-spin d⁵ ions in our tests, it missed the measured anisotropy by up to 0.35 meV per magnetic atom. On eight of those in the DFT code, second variation missed by up to 0.13 meV, which was half of that crystal's measured value, and gave the wrong sign for one with a tiny anisotropy. r²SCAN has no unique form for spins that can tilt. On 60 random magnets with small cells, in the DFT code but with older PAW data and coarser k-meshes, the spin–orbit part in its multicollinear form, which we trust less, differed from the projected form's by a median of 21%, and had the other sign for 6. In the projected form, second variation came within 10% of self-consistent runs for 56 of the 58 of those that had both."}, "notes": ["In the calculated order, spins are opposed in all of the Tc–Tc pairs at 7.15 Å and in none at 7.24 Å. The real crystal's pattern can be another.", "With so heavy an element, second variation can be a third off a self-consistent result.", "With 4d and 5d ions we have set three insulators against measurements, whose sizes are uncertain by a factor of two or three. For SrRu₂O₆ and NaOsO₃ r²SCAN gave the measured easy axis, but a smaller size, by up to about five times, or fifteen with canting left out. For (NH₄)₂ReF₆, with rubidium standing in for its ammonium, it gave about twice the size that a powder's susceptibility suggests, and the other sign.", "The anisotropy is for 0 K, and includes the dipolar energy. We haven't tested the orbital moments against measurements.", "An element's sites are numbered as they come in the structure.", "The remaining notes are on the crystal's structure and ground state.", "Without a U, the gap in r²SCAN+rVV10 of a compound with moments on an open d shell can be several times too narrow.", "r²SCAN+rVV10 can choose the wrong magnetic order, or give one to a crystal that really has none."], "values": {"anisotropy_constant_MJ_per_m3": 0.3, "anisotropy_energy_meV_per_magnetic_atom": 0.49, "easy_axis": "c", "direction_is_clear_of_the_known_error": true, "orbital_moments_μB": {"spins along c": {"Tc": 0.034, "Br1": 0.004, "Br2": 0.002, "Cl": -0.001}, "spins along a": {"Tc": 0.016, "Br1": 0.004, "Br2": 0.003, "Cl": 0.003}}}, "structure": {"cell": {"a": 7.239, "c": 9.978}, "sites": [["Tl", "4b", 0, 0.5, 0], ["Tc", "2a", 0, 0, 0.2525], ["Br", "2a", 0, 0, 0.0025], ["Br", "8c", 0.2451, 0.2451, 0.2505], ["Cl", "2a", 0, 0, 0.4886]], "relaxed_in": "r²SCAN+rVV10", "starting_structure": "a calculated one from the Alexandria database"}, "ground_state": {"method": "r²SCAN+rVV10", "program": "dft", "energy_above_hull_meV_per_atom": 2, "magnetic_order": "antiferromagnetic"}, "notes_on_the_results": {"notes": ["Spin–orbit coupling is added to the collinear state by second variation. In r²SCAN the spin moments within atomic spheres are Tc ±2.04, Br1 ±0.03, Cl ±0.05 μB. Without spin–orbit coupling, and on a rough k-mesh, the gap is about 1.6 eV.", "The easy axis is c. Spins at right angles to it, along a, cost 0.49 meV per magnetic atom more, so K = 0.303 MJ/m³.", "In meV per magnetic atom, the energy along a less that along c is made of +0.50 from spin–orbit coupling in second variation and +0.00 from the dipolar fields between the atoms (without a sample's shape). Half the change in each element's spin–orbit energy is Tl −0.02, Tc +0.10, Br +0.51, Cl −0.12. That splits what two elements cause together equally between them, and would add up to the first part if second order were exact.", "Orbital moments are means over a site's atoms, projected on orthogonalised (Löwdin) atomic orbitals, in second variation, and positive where parallel to the atom's spin.", "The dipolar part is summed over the spin density of the run without spin–orbit coupling. It leaves out each atom's field on itself, taking an atom to be all the points that lie nearest to it.", "In its projected form, r²SCAN sees the spin density only along the direction that is being tested, so a tilt of the spins away from that direction has no exchange field.", "The finest k-mesh has 256 points, with a smearing of 0.05 eV. The directions are compared by their free energies at that smearing. The PAW data and the cutoff, of 528 eV, are the defaults of the DFT code."]}, "run_times": {"this_property": ["r²SCAN single point (18 atoms, 32 k-points, spin-polarised): 22 s on 4 vCPUs (Intel Xeon).", "NumPy and SciPy, dipolar sum over the spin density: 13 s on 4 vCPUs (Intel Xeon).", "r²SCAN single point with force-theorem magnetic anisotropy, continued from the converged state, 2 runs (18 atoms, 32 k-points, spin-polarised): 78 s and 2.8 min (256-point k-mesh for the non-self-consistent bands) on 4 vCPUs (Intel Xeon).", "Together these used 19 vCPU-minutes."]}}